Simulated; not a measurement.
{"formula": "GeRuSe", "space_group": "Pmn2_1", "property": "large polarons", "method": {"name": "r²SCAN, by Fröhlich's model and Feynman's solution of it, from the band masses, the Born charges and the vibrations at Γ", "program": "dft", "known_error": "In our tests on six simple semiconductors and halides, the electrons' coupling lay within 20% of the value that follows from measurements in five (listed by Devreese, arXiv:cond-mat/0004497) and was half of it in CuCl (whose measured phonon we took from memory), and holes, edges of d or f bands and compounds of Pb, Bi or Po weren't tested."}, "notes": ["Spin–orbit coupling is left out. Where an edge is made of the levels of Se, other than s levels, it can change that carrier's mass severalfold, and the other values change with the mass.", "Masses are in electron masses, at the polar phonons' energy from each band edge, and α is the Fröhlich coupling. The model leaves out short-range forces, which can trap a carrier whatever its α.", "Here k is in the reciprocal vectors of the cell that is given."], "caution": "Some of these results are doubtful; see the notes after them.", "structure": {"cell": {"a": 3.025, "b": 5.504, "c": 6.245}, "sites": [["Ge", "2a", 0, 0.0681, 0], ["Ru", "2a", 0, 0.2595, 0.348], ["Se", "2a", 0, 0.4218, 0.728]], "relaxed_in": "r²SCAN", "starting_structure": "a calculated one from the Alexandria database"}, "values": {"electron_frohlich_coupling": 0.384, "electron_polaron_binding_meV": 12, "electron_polaron_mass_m_e": 0.85, "hole_frohlich_coupling": 0.511, "hole_polaron_binding_meV": 15, "hole_polaron_mass_m_e": 1.6, "mean_longitudinal_polar_phonon_meV": 30}, "ground_state": {"method": "r²SCAN", "program": "dft", "energy_above_hull_meV_per_atom": 34, "magnetic_order": "none"}, "notes_on_the_results": {"notes": ["ε∞ is 19.34 and ε₀ is 30.7, and 1/ε∞ − 1/ε₀, as a mean over directions, is 0.0193. The longitudinal polar modes that screen most lie between 18 and 39 meV.", "Electrons, at a point near k = (0.22, 0, 0): the conductivity mass is 0.78, and α uses ⟨√m⟩² = 0.90. Summed over the polar modes, α is 0.38, and with a mean phonon of 30 meV the length √(ħ/2mω) is 11.9 Å. The polaron is bound by 11.5 meV, and its mass is 0.85. With the band's anisotropy, the coupling is taken to add to the polaron's mass as α = 0.46 would in a round band. By direction and band, the masses run from about 0.45 to 3.0 or more, so one mass stands for them only roughly.", "Holes, at a point near k = (0.18, 0, 0.45): the conductivity mass is 1.5, and α uses ⟨√m⟩² = 1.5, over 2 bands. Summed over the polar modes, α is 0.51, and with a mean phonon of 30 meV the length √(ħ/2mω) is 9.1 Å. The polaron is bound by 15.3 meV, and its mass is 1.6. With the band's anisotropy, the coupling is taken to add to the polaron's mass as α = 0.58 would in a round band. By direction and band, the masses run from about 0.52 to 3.4 or more, so one mass stands for them only roughly. Another valley at a point near k = (0.14, 0.5, 0.39), 0.10 eV further from the gap, is left out.", "With so narrow a calculated gap, ε∞ and a light band's mass can be far off, and the polarons' values with them.", "The remaining notes are on the crystal's structure and ground state.", "At its size, the gap in r²SCAN is typically 20 to 40% too narrow, by our tests, and can be under half the real one."]}, "run_times": {"this_property": ["r²SCAN DFPT Γ-point phonons, permittivity and Born charges with their ground state (6 atoms, 224 k-points, further k-points of its own for the field's response): 24 s on 16 vCPUs (AMD EPYC).", "r²SCAN single point with band energies, 6 runs (6 atoms, 224 k-points): from 13 s (bands at 1 k-point) to 28 s (bands at 197 k-points) on 4 vCPUs (Intel Xeon), summing to 1.9 min.", "Together these used 14 vCPU-minutes."]}}